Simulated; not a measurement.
{"formula": "Rb2TlCo2F7", "space_group": "Imm2", "property": "magnetic ground state among collinear orders", "method": {"name": "r²SCAN+U (U = 2.3 eV on Co)", "program": "dft", "known_error": "On oxides and halides with a U in our tests, it told rightly whether a magnet has a net moment or is an antiferromagnet in 158 of 184, missed measured ordered moments by 0.3 μB on average, and gave an order to 10 of 11 that really have none. Its competing phases and elements may have used any of our builds. Put on one zero, their energies agreed within 0.13 meV per atom in nine of ten, but about one magnetic run in fifty ended in another state."}, "notes": ["The moments are spins alone, and a site's is that within a sphere whose radius is about 0.4 of its atom's shortest bond.", "A label such as F3 counts that element's sites, in the structure's order.", "The values with spin–orbit coupling rest on a further run, with no atom moved and the spins started along c. All the others leave it out.", "In our tests on five chlorides and bromides, the gap in r²SCAN with a U was up to 1.5 eV too narrow. We have tested no fluoride, whose gap may be several eV too narrow.", "With a U, an order of the d orbitals can distort a crystal far more than it really does."], "caution": "Some of these results are doubtful; see the notes after them.", "values": {"magnetic_order": "antiferromagnetic", "kind_of_order_is_decided_in_this_method": true, "net_moment_μB_per_formula_unit": 0.0, "site_moments_μB": {"Co": [2.63, -2.63], "F3": [0.03, -0.03]}, "with_spin_orbit": {"sizes_of_spin_moments_μB": {"Co": 2.63}}, "without_it_on_the_same_k_points": {"sizes_of_spin_moments_μB": {"Co": 2.63}}, "list_of_orders": [{"order": "the ground state's order (spins opposed in all of the Co–Co pairs at 4.14 Å and half at 7.45 Å)", "energy_meV_per_magnetic_atom": -35}, {"order": "spins opposed in 4/5 of the Co–Co pairs at 4.14 Å and half at 7.45 Å", "energy_meV_per_magnetic_atom": -30}, {"order": "spins opposed in 3/5 of the Co–Co pairs at 4.14 Å and half at 7.45 Å", "energy_meV_per_magnetic_atom": -21}, {"order": "spins opposed in 2/5 of the Co–Co pairs at 4.14 Å and half at 7.45 Å", "energy_meV_per_magnetic_atom": -15.2}, {"order": "parallel spins", "energy_meV_per_magnetic_atom": 0}]}, "structure": {"cell": {"a": 4.136, "b": 21.992, "c": 4.137}, "sites": [["Rb", "4d", 0, 0.1851, 0], ["Tl", "2a", 0, 0, 0.0062], ["Co", "4d", 0, 0.4059, 0.0018], ["F", "2b", 0, 0.5, 0.997], ["F", "4d", 0, 0.0945, 0.5008], ["F", "4d", 0, 0.3137, 0.004], ["F", "4d", 0, 0.4054, 0.5016]], "relaxed_in": "r²SCAN+U (U = 2.3 eV on Co)", "starting_structure": "a calculated one from the Alexandria database"}, "ground_state": {"method": "r²SCAN+U", "program": "dft", "energy_above_hull_meV_per_atom": 18}, "notes_on_the_results": {"notes": ["By their coarse meshes of k-points, the list's energies can be several meV off.", "The crystal's structure is within 0.1 Å of space group I4/mmm.", "The crystal's relaxation began in space group I4/mmm with 12 atoms in the primitive cell, and didn't keep that symmetry.", "Spins are opposed in all of the Co–Co pairs at 4.14 Å and in none at 5.85 Å. The pairs that F bridges at over 140° are Co–F–Co at 4.14 Å (179°), all opposed.", "This is the lowest state found from 11 collinear starts. The list's distances and energies, per Co, are from rougher runs with fewer k-points, on the structure relaxed from parallel spins. With the two compared states relaxed and with the full k-points, this state lies 35 meV per Co below parallel spins. The list leaves out further states, from −6.0 up.", "The electrons with a U may settle in several states, and this is the lowest that a search found in this cell. The orbitals with a U have less symmetry than the starting structure, and the atoms were free to follow. A run that starts from free atoms' orbitals, with high parallel spins, ends instead in another insulating state. That lies 36 meV per atom above the lowest state that a search of the orbitals finds, with both on a starting guess that a learned potential had relaxed and DFT hadn't."]}}